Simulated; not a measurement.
{"reaction": "W(CO)5(PMe3) → W(CO)5 + PMe3", "what": "Loss of PMe3 from pentacarbonyl(trimethylphosphine)tungsten as a neutral molecule, in the gas", "ligands": {"CO": "carbonyl", "PMe3": "trimethylphosphine"}, "about": "Each species is calculated as one uncharged molecule in vacuum, in its lowest form found, whatever its form in a real solid, liquid or vapour. Molecules are chosen to fill series, and some have never been made.", "series": ["Loss of PMe3 from M(CO)5(PMe3) as a neutral molecule, in the gas", "Loss of L from W(CO)5L as a neutral molecule, in the gas"], "method": {"program": "The DFT code, in Gaussian basis sets, with all electrons and scalar relativity (X2C).", "structures": "Shapes, conformers and spins were searched with the learned potential OrbMol-v2. The lowest few of each spin were then relaxed in PBE0-D3(BJ), which also gave the harmonic vibrations. That used x2c-TZVPPall on C and H, and the energies' basis on other atoms.", "energies": "Single points on those structures, each with a search for lower electronic states, in x2c-TZVPPall (quadruple zeta from K on) with added diffuse functions, and with no counterpoise correction. Open shells are unrestricted, and so is a singlet where that lowers it. Each species has the spin that is lowest in ωB97M-V, which is the main method. ωB97M(2) is a double hybrid. Its second-order term can fail badly for a partly filled d shell, above all in the first row.", "CCSD(T)": "On restricted Hartree–Fock orbitals, in x2c-TZVPPall, plus MP2's change on going to x2c-QZVPPall with added diffuse functions. Hf to Hg instead have cc-pwCVTZ-PP and cc-pwCVQZ-PP, with core potentials. The valence is correlated, with any shells just under it, and the rest is frozen. It isn't extrapolated to a complete basis.", "thermal_terms": "An ideal gas at 1 bar, of rigid rotors with PBE0-D3(BJ)'s unscaled harmonic vibrations. The entropy of modes under about 100 cm⁻¹ is damped by Grimme's formula. Only one conformer counts, so entropies and free energies of floppy molecules are rough. All the methods share these terms, and the spin–orbit shift.", "charges_and_bond_orders": "Intrinsic charges and spin populations come from the DFT code's own form of intrinsic atomic orbitals, and bond orders are Wiberg–Mayer indices in similar orbitals.", "spin_orbit_coupling": "Its shift is that of self-consistent two-component PBE0, in a triple-zeta basis with spin–orbit core potentials on heavy atoms. A light degenerate radical has its first-order lowering instead, and a free F, Cl or Br atom has its hydride's shift plus that lowering (an atom's from the DFT code's built-in PBE atom)."}, "check_against_measurements": "On 25 measured binding enthalpies of neutral ligands (mostly CO on transition metals, and amines and ethers on group 13), ωB97M-V is off by a mean of 13 kJ/mol (12%), and misses the marks that were set beforehand. Its changes between like molecules are 52% off, and 23 of the 27 clear ones have the right sign. The other methods' mean errors are PBE0-D3(BJ) 14% (a miss), r²SCAN-D4 17% (a miss), ωB97M(2) 27% (a miss), CCSD(T) 9.9% on 18. CCSD(T)'s leaves out 2 cases with a free Cu atom or opposed spins, withheld by a rule made after this check showed that such values can be far off.", "check_of_the_search": "Of 139 random reactions that were searched again, with 2.5 times the effort and other random starts, 0 of 263 species and 2 of 32 saddles came out over 4 kJ/mol lower. The largest fall in a barrier was 41 kJ/mol (13%). The reaction enthalpies moved by a mean of 0.1 kJ/mol (0.04%). That leaves out 1 whose repeat hadn't ended.", "products_less_reactants": {"enthalpy_at_298_K_kJ_per_mol": {"ωB97M-V": 218.8, "PBE0-D3(BJ)": 228.7, "r²SCAN-D4": 218.9, "ωB97M(2)": 231.8, "CCSD(T)": 221.4}, "agreement": "The 5 values agree on its sign. They span 13 kJ/mol, or 6% of ωB97M-V's.", "its_parts_kJ_per_mol": {"ωB97M-V electronic energy": 227.0, "spin–orbit shift": -1.0, "PBE0-D3(BJ) zero-point energy": -6.4, "heating to 298 K": -0.9}, "PBE0-D3(BJ)_entropy_at_298_K_J_per_mol_K": 160, "ωB97M-V_Gibbs_energy_at_1_bar_kJ_per_mol": {"298 K": 171, "500 K": 136, "700 K": 102}, "D3(BJ)_dispersion's_part_of_PBE0's_value_kJ_per_mol": 31.8}, "the_broken_bond_in_PBE0-D3(BJ)": {"ligand": "PMe3", "distances_Å": {"W–P": 2.495}, "bond_order": 0.49, "relaxed_force_constant_N_per_m": 151, "ligand's_intrinsic_charge_e": 0.33, "ligand's_Bader_charge_e": 0.17, "electronic_energy_to_part_the_unrelaxed_fragments_kJ_per_mol": 249, "their_relaxation_afterwards_kJ_per_mol": {"the rest": -8, "the ligand": -4}}, "ceilings_on_the_rate": {"method": "A rough ceiling, as no path was searched: the equilibrium constant, times the rate at which the two products would rejoin if every collision of hard spheres 5 Å across did so, and at most kT/h. A barrier to rejoining, a change of spin or the need to line up makes the real rate lower, perhaps by powers of ten. It's the forward rate alone, in the high-pressure limit, so a small molecule at a reactor's pressure can be far slower, and a surface far faster. The rates aren't checked against measurements, and an error of 10 kJ/mol changes one 8-fold at 300 °C. The methods share their entropies, whose error can be tenfold too, and isn't in the spread.", "200 °C": {"log10_of_the_rate_per_s": {"ωB97M-V": -5.9, "PBE0-D3(BJ)": -7.0, "r²SCAN-D4": -5.9, "ωB97M(2)": -7.3, "CCSD(T)": -6.2}, "spread_across_methods_in_powers_of_ten": 1.4, "in_ωB97M-V": {"set_by": "the products' parting", "ΔH_kJ_per_mol": 216, "log10_of_the_prefactor_of_exp(−ΔH/RT)_per_s": 18.0}}, "300 °C": {"log10_of_the_rate_per_s": {"ωB97M-V": -1.6, "PBE0-D3(BJ)": -2.5, "r²SCAN-D4": -1.6, "ωB97M(2)": -2.8, "CCSD(T)": -1.9}, "spread_across_methods_in_powers_of_ten": 1.2, "in_ωB97M-V": {"set_by": "the products' parting", "ΔH_kJ_per_mol": 215, "log10_of_the_prefactor_of_exp(−ΔH/RT)_per_s": 17.9}}, "400 °C": {"log10_of_the_rate_per_s": {"ωB97M-V": 1.3, "PBE0-D3(BJ)": 0.6, "r²SCAN-D4": 1.3, "ωB97M(2)": 0.3, "CCSD(T)": 1.1}, "spread_across_methods_in_powers_of_ten": 1.0, "in_ωB97M-V": {"set_by": "the products' parting", "ΔH_kJ_per_mol": 213, "log10_of_the_prefactor_of_exp(−ΔH/RT)_per_s": 17.9}}}, "species": [{"species": "W(CO)5(PMe3)", "name": "pentacarbonyl(trimethylphosphine)tungsten", "formula": "C8H9O5PW", "spin": "singlet", "spins_tried": ["singlet", "triplet", "quintet"], "starts_relaxed": {"by the learned potential": 36, "by DFT, until clearly higher": 4}, "in_PBE0-D3(BJ)": {"bonds_to_the_centre": [{"ligand": "CO", "count": 4, "distances_Å": {"W–C": 2.034}, "bond_order": 0.86, "relaxed_force_constant_N_per_m": 255, "ligand's_intrinsic_charge_e": -0.09}, {"ligand": "CO", "count": 1, "distances_Å": {"W–C": 2.009}, "bond_order": 0.94, "relaxed_force_constant_N_per_m": 287, "ligand's_intrinsic_charge_e": -0.08}, {"ligand": "PMe3", "count": 1, "distances_Å": {"W–P": 2.495}, "bond_order": 0.49, "relaxed_force_constant_N_per_m": 151, "ligand's_intrinsic_charge_e": 0.33}], "angles_degrees": {"C–W–C": [90, 91, 178], "C–W–P": [87, 89, 91, 178]}, "centre's_charge_e": {"intrinsic": 0.12, "Bader": 1.44}, "dipole_moment_D": 5.88, "highest_filled_level_eV": -6.38, "orbital_gap_eV": 4.94, "zero_point_energy_kJ_per_mol": 411.4, "entropy_at_298_K_J_per_mol_K": 599, "strongest_harmonic_infrared_bands_[cm⁻¹,km/mol]": [[598, 112], [970, 178], [2045, 4364], [2060, 1086], [2168, 197]], "atoms_Å": "W 0.000 0.000 0.000; C -0.018 1.209 1.635; O -0.041 1.886 2.556; C -0.031 -1.226 -1.623; O -0.061 -1.918 -2.532; C 2.002 -0.137 0.093; O 3.142 -0.210 0.144; C 0.122 1.625 -1.215; O 0.165 2.541 -1.899; C -0.201 -1.624 1.210; O -0.330 -2.535 1.888; C -3.474 -0.977 0.787; P -2.480 0.224 -0.153; C -3.177 0.084 -1.829; C -3.154 1.819 0.411; H -3.237 -1.986 0.450; H -4.542 -0.793 0.657; H -3.222 -0.905 1.846; H -2.725 0.841 -2.471; H -2.938 -0.897 -2.242; H -4.260 0.217 -1.820; H -2.900 1.971 1.460; H -4.239 1.853 0.293; H -2.703 2.625 -0.168"}}, {"species": "W(CO)5", "name": "pentacarbonyltungsten", "formula": "C5O5W", "spin": "singlet", "spins_tried": ["singlet", "triplet", "quintet"], "starts_relaxed": {"by the learned potential": 42, "by DFT, until clearly higher": 4}, "in_PBE0-D3(BJ)": {"bonds_to_the_centre": [{"ligand": "CO", "count": 4, "distances_Å": {"W–C": 2.04}, "bond_order": 0.85, "relaxed_force_constant_N_per_m": 238, "ligand's_intrinsic_charge_e": -0.05}, {"ligand": "CO", "count": 1, "distances_Å": {"W–C": 1.928}, "bond_order": 1.28, "relaxed_force_constant_N_per_m": 385, "ligand's_intrinsic_charge_e": -0.04}], "angles_degrees": {"C–W–C": [89, 90, 178, 179]}, "centre's_charge_e": {"intrinsic": 0.23, "Bader": 1.46}, "dipole_moment_D": 2.82, "highest_filled_level_eV": -6.98, "orbital_gap_eV": 3.47, "zero_point_energy_kJ_per_mol": 109.6, "entropy_at_298_K_J_per_mol_K": 443, "strongest_harmonic_infrared_bands_[cm⁻¹,km/mol]": [[397, 120], [589, 36], [621, 58], [2041, 1027], [2072, 4832]], "atoms_Å": "W 0.000 0.000 0.000; C 0.939 -1.096 -1.442; O 1.513 -1.698 -2.220; C -0.891 1.103 1.466; O -1.339 1.726 2.309; C 1.702 0.277 0.862; O 2.717 0.443 1.375; C -0.261 -1.689 1.114; O -0.358 -2.623 1.759; C 0.305 1.697 -1.091; O 0.524 2.650 -1.675"}}, {"species": "PMe3", "name": "trimethylphosphine", "formula": "C3H9P", "smiles": "CP(C)C", "spin": "singlet"}], "run_times": ["search over shapes, conformers and spins, with the learned potential OrbMol-v2, 3 runs (11 to 24 atoms): 17 to 274 s each on 4 vCPUs (AMD EPYC).", "PBE0-D3(BJ) relaxations and vibrations, in the DFT code (24 atoms): 1,855 s on 16 vCPUs (AMD EPYC).", "single points in four functionals, with PBE0's charges and bond orders, in the DFT code (24 atoms): 221 s on 16 vCPUs (AMD EPYC).", "PBE0-D3(BJ) relaxations and vibrations, in the DFT code (11 atoms): 1,379 s on 8 vCPUs (AMD EPYC).", "single points in four functionals, with PBE0's charges and bond orders, in the DFT code (11 atoms): 186 s on 8 vCPUs (AMD EPYC).", "PBE0-D3(BJ) relaxations and vibrations, in the DFT code (13 atoms): 23 s on 4 vCPUs (AMD EPYC).", "single points in four functionals, with PBE0's charges and bond orders, in the DFT code (13 atoms): 56 s on 4 vCPUs (AMD EPYC).", "PBE0 single points without and with spin–orbit coupling, in the DFT code, 2 runs (11 to 24 atoms): 8 to 57 s each on 8 vCPUs (AMD EPYC).", "CCSD(T) in a triple-zeta basis, and MP2 in a quadruple-zeta one, in the DFT code (24 atoms): 95 s on one H200.", "CCSD(T) in a triple-zeta basis, and MP2 in a quadruple-zeta one, in the DFT code, 2 runs (11 to 13 atoms): 18 to 418 s each on 16 vCPUs (AMD EPYC).", "PBE0 single points without and with spin–orbit coupling, in the DFT code (13 atoms): 5 s on 4 vCPUs (AMD EPYC).", "PBE0-D3(BJ) single points of the two unrelaxed fragments, in the DFT code (11 atoms): 20 s on 8 vCPUs (AMD EPYC)."]}